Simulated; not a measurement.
{"formula": "InP", "space_group": "F-43m", "property": "a dopant's or impurity's charge states, levels and formation energy", "of": {"defect": "interstitial Ru"}, "series": ["Guests between the atoms in InP (F-43m)", "Ru between the atoms in different crystals"], "results": {"r²SCAN+rVV10": {"method": {"name": "r²SCAN+rVV10 supercell at one k-point, searched from several starting structures in PBEsol, corrected for its size, and set against HSE06's band edges, with the energies of the states that are stable or nearly so from a larger supercell of 128 atoms at four k-points", "program": "VASP 6.6.1 for the supercells and the alignment of the band edges, and our DFT code for the host's permittivities, gap in HSE06 and competing phases, with our own scripts for the search, the relaxations and the size correction", "known_error": "As it's run here, against 10 measured levels of interstitials (all in Si or Ge), this method was 0.08 eV off on average, or 7% of the gap (18% at worst), where guessing mid-gap is 27% off. Any that it didn't find in the gap (2) count as at its edge. That passed our mark. As it's run here, against 33 measured levels of 4d and 5d metals on a site (21 in Si or Ge), this method was 0.18 eV off on average, or 14% of the gap (35% at worst), and mostly too high, where guessing mid-gap is 26% off. Any that it didn't find in the gap (5) count as at its edge. That passed our mark. The tests of the method as it's run here weren't blind: the calculation, and our rules for which values count, were refined after results on those cases had been seen, though nothing was fitted to them. Formation energies were checked only for 8 interstitial 3d metals in Si, and were 0.43 eV (16%) from measured ones on average, and mostly too low.", "formation_energies": "They are VASP's, all lowered by 0.05 eV, which is our DFT code's difference from it on single points at a charge of +1, each with its own elements. That is because VASP's PAW files here are lighter."}, "values": {"host_band_gap_in_HSE06_eV": 1.42, "stable_charges": [2, 1, 0], "transition_levels": [{"charges": "+2/+1", "above_valence_band_eV": 0.35, "below_conduction_band_eV": 1.06}, {"charges": "+1/0", "above_valence_band_eV": 0.83, "below_conduction_band_eV": 0.59}], "formation_energy_with_fermi_level_at_valence_band_top_eV": {"+3": 2.96, "+2": 2.74, "+1": 3.1, "0": 3.92, "-1": 5.53, "-2": 7.52}, "formation_energy_with_fermi_level_in_mid_gap_eV": 3.8, "growth_for_these_energies": {"favours_the_defect": "most", "chemical_potentials_from_elements_at_0_K_eV": {"Ru": -0.78}, "in_equilibrium_with": ["solid RuIn₃ from the Materials Project", "solid RuP₂ from the Materials Project"]}, "unpaired_electrons": {"+2": null, "+1": null, "0": 2}}, "bader_charges": {"method": "Bader's partition of r²SCAN+rVV10's density in our DFT code, on VASP's structures and spins, in units of e. They are usually much smaller than formal charges.", "by_the_cell's_charge": {"+2": {"guest": 0.26, "nearest_neighbours": [{"element": "In", "count": 3, "mean_charge": 0.97, "in_the_perfect_crystal": 0.97}, {"element": "P", "count": 4, "mean_charge": -0.9, "in_the_perfect_crystal": -0.97}]}, "+1": {"guest": 0.07, "nearest_neighbours": [{"element": "In", "count": 1, "mean_charge": 0.95, "in_the_perfect_crystal": 0.97}, {"element": "P", "count": 3, "mean_charge": -0.92, "in_the_perfect_crystal": -0.97}]}, "0": {"guest": -0.12, "nearest_neighbours": [{"element": "In", "count": 3, "mean_charge": 0.94, "in_the_perfect_crystal": 0.97}, {"element": "P", "count": 3, "mean_charge": -0.93, "in_the_perfect_crystal": -0.97}]}}}, "second_code": {"method": "Our DFT code repeated the stable states in r²SCAN+rVV10 as single points on VASP's structures and spins, with its own PAW files and its own energies of the elements. It then searched each for a lower electronic state, with the spin free and the atoms held. The structures, the band edges, any change in a larger supercell and any hydrogen-like estimate are taken from the first calculation, so those aren't checked.", "levels_above_valence_band": {"(+2/+1)": {"VASP_eV": 0.35, "dft_eV": 0.34, "difference_as_percent_of_the_gap": -1.3}, "(+1/0)": {"VASP_eV": 0.83, "dft_eV": 0.82, "difference_as_percent_of_the_gap": -0.9}}, "formation_energy_from_the_elements_in_mid_gap": {"VASP_eV": 3.08, "dft_eV": 3.03, "difference_as_percent": -1.8}, "search_by_charge": {"+2": "It found no state more than 0.05 eV lower.", "+1": "It found no state more than 0.05 eV lower.", "0": "It found no state more than 0.05 eV lower."}}}, "HSE06": {"method": {"name": "HSE06 supercell at one k-point, with the atoms relaxed from where r²SCAN+rVV10 left them after a search in PBEsol, and corrected for its size, with r²SCAN+rVV10's changes of energy in a larger supercell of 128 atoms at four k-points", "program": "Our DFT code, after the semilocal runs in VASP 6.6.1, with our own scripts for the search, the relaxations and the size correction", "known_error": "As it's run here, against 9 measured levels of interstitials (all in Si or Ge), this method was 0.13 eV off on average, or 12% of the gap (28% at worst), where guessing mid-gap is 26% off. Any that it didn't find in the gap (2) count as at its edge. That missed our pass mark, since it lacked over a fifth of the levels. It gave no value for 1 more. As it's run here, against 33 measured levels of 4d and 5d metals on a site (21 in Si or Ge), this method was 0.12 eV off on average, or 10% of the gap (32% at worst), and mostly too high, where guessing mid-gap is 26% off. Any that it didn't find in the gap (6) count as at its edge. That passed our mark. The tests of the method as it's run here weren't blind: the calculation, and our rules for which values count, were refined after results on those cases had been seen, though nothing was fitted to them."}, "values": {"host_band_gap_eV": 1.41, "stable_charges": [2, 1, 0], "transition_levels": [{"charges": "+2/+1", "above_valence_band_eV": 0.3, "below_conduction_band_eV": 1.11}, {"charges": "+1/0", "above_valence_band_eV": 0.88, "below_conduction_band_eV": 0.53}]}}, "DD-RSH-CAM": {"method": {"name": "DD-RSH-CAM supercell at one k-point, with the atoms relaxed from where r²SCAN+rVV10 left them after a search in PBEsol, and corrected for its size, with r²SCAN+rVV10's changes of energy in a larger supercell of 128 atoms at four k-points", "program": "Our DFT code, after the semilocal runs in VASP 6.6.1, with our own scripts for the search, the relaxations and the size correction", "known_error": "As it's run here, against 9 measured levels of interstitials (all in Si or Ge), this method was 0.23 eV off on average, or 20% of the gap (54% at worst), and mostly too high, where guessing mid-gap is 26% off. Any that it didn't find in the gap (2) count as at its edge. That missed our pass mark, since it lacked over a fifth of the levels. It gave no value for 1 more. As it's run here, against 31 measured levels of 4d and 5d metals on a site (21 in Si or Ge), this method was 0.17 eV off on average, or 13% of the gap (32% at worst), and mostly too high, where guessing mid-gap is 25% off. Any that it didn't find in the gap (6) count as at its edge. That passed our mark. It gave no value for 2 more. The tests of the method as it's run here weren't blind: the calculation, and our rules for which values count, were refined after results on those cases had been seen, though nothing was fitted to them."}, "values": {"host_band_gap_eV": 1.45, "stable_charges": [2, 1, 0], "transition_levels": [{"charges": "+2/+1", "above_valence_band_eV": 0.41, "below_conduction_band_eV": 1.04}, {"charges": "+1/0", "above_valence_band_eV": 1.07, "below_conduction_band_eV": 0.38}], "capture_of_a_carrier": {"charge_before": 2, "captures": "electron", "zero_phonon_line_eV": 1.04, "relaxation_energy_eV": 0.12, "mean_phonon_energy_meV": 33, "huang_rhys_factor": null, "classical_barrier_to_nonradiative_capture_eV": 1.71, "emission_peak_if_radiative_eV": 0.92, "emission_width_at_300_K_eV": 0.2}}}}, "agreement": "The functionals r²SCAN+rVV10, HSE06 and DD-RSH-CAM agree that this defect can turn positive (a donor level), and that it is stable at a charge of +2, +1 and 0. A level counts here however deep it is, and needn't dope the crystal. Of the levels that can be compared, (+1/0) differs most: r²SCAN+rVV10, HSE06 and DD-RSH-CAM put it 58%, 62% and 74% of the way up their gaps, and differ by 16% of the gap. These results aren't independent: the hybrids start from r²SCAN+rVV10's structures and spins, or from each other's, and try no other charge, and r²SCAN+rVV10 takes HSE06's band edges.", "formation_energy_from_the_elements_in_mid_gap": {"about": "The guest comes from its element at 0 K, and any atom that it replaces returns to its own, so no compound limits their chemical potentials. The Fermi level is in the middle of HSE06's gap, and each method has its own lowest charge there. The elements have r²SCAN's structures and magnetic orders in each method, but for weak moments and moves worth under 0.05 eV, and any change that r²SCAN found in a larger supercell is added in each. Unless it's noted otherwise, the r²SCAN and rev-vdW-DF2 values are VASP's, shifted by our DFT code's difference from it on single points in r²SCAN. The HSE06 value comes from the same code and supercells as its levels, with no dispersion forces. The rev-vdW-DF2 value comes from single points in VASP on r²SCAN's structures and spins, at each charge within 0.5 eV of the lowest in r²SCAN. HSE06's and rev-vdW-DF2's formation energies haven't been checked against measurements. HSE06's value rests on elemental Ru, and a hybrid is poorly suited to a metal with partly filled d bands.", "r²SCAN+rVV10": {"program": "VASP, shifted towards our DFT code", "charge": 1, "energy_eV": 3.03}, "HSE06": {"program": "our DFT code", "charge": 1, "energy_eV": 2.6, "by_charge_with_fermi_level_at_valence_band_top_eV": {"+2": 1.59, "+1": 1.9, "0": 2.78}}, "rev-vdW-DF2": {"program": "VASP, shifted towards our DFT code", "charge": 1, "energy_eV": 3.31}, "agreement": {"on_the_sign": "they agree", "spread_eV": 0.71, "spread_as_percent_of_the_mean_size": 24}}, "explaining_quantities": {"about": "These are for the first supercell, and the charges that came out stable, except those whose energy is only an estimate. Each functional relaxes from the last one's structure, and stops once it's predicted to gain under 8 meV more (16 in r²SCAN, after its first step), so distances may be a few hundredths of an Å off its own minimum, or still the last one's. One k-point can split bonds that should be equal, by as much as 6% for a soft centre in a narrow gap, and so a splitting of that size doesn't show a real distortion. A guest's move off its site may be false too. Orbitals are Kohn–Sham ones at the supercell's one k-point, which misses the band edges, and count from that functional's own valence-band top with no correction for the cell's charge, so they aren't transition levels. The nearest atoms needn't all be bonded.", "host_band_edges_on_r²SCAN+rVV10's_structure_with_the_mean_potentials_aligned": {"r²SCAN+rVV10": {"valence_band_top_eV": 0.0, "conduction_band_bottom_eV": 1.06}, "HSE06": {"valence_band_top_eV": -0.24, "conduction_band_bottom_eV": 1.18}}, "host_static_permittivity_in_r²SCAN_principal_values": [12.5, 12.5, 12.5], "r²SCAN+rVV10": {"moments_and_shares": "within VASP's atomic spheres", "by_charge": {"+2": {"is_settled": false, "nearest_atoms_Å": {"P": [2.47, 2.47, 2.48, 2.63], "In": [2.99, 2.99, 3.0]}, "largest_move_of_a_host_atom_Å": 0.13, "the_cell's_moment_μB": 4, "moment_on_the_guest_μB": 2.3, "highest_filled_orbital": {"eV": 0.04, "percent_on_the_guest": 21}, "lowest_empty_orbital": {"eV": 0.61, "percent_on_the_guest": 71}}, "+1": {"is_settled": false, "nearest_atoms_Å": {"P": [2.33, 2.47, 2.57, 2.86], "In": [2.75, 2.89]}, "largest_move_of_a_host_atom_Å": 0.18, "the_cell's_moment_μB": 3, "moment_on_the_guest_μB": 1.85, "highest_filled_orbital": {"eV": 0.27, "percent_on_the_guest": 35}, "lowest_empty_orbital": {"eV": 0.98, "percent_on_the_guest": 68}}, "0": {"nearest_atoms_Å": {"P": [2.36, 2.37, 2.46], "In": [2.71, 2.71, 2.71]}, "largest_move_of_a_host_atom_Å": 0.17, "the_cell's_moment_μB": 2, "moment_on_the_guest_μB": 1.34, "highest_filled_orbital": {"eV": 0.53, "percent_on_the_guest": 44}, "lowest_empty_orbital": {"eV": 1.25, "percent_on_the_guest": 75}}}}, "HSE06": {"moments_and_shares": "Hirshfeld's and Voronoi's, in our DFT code", "by_charge": {"+2": {"nearest_atoms_Å": {"P": [2.47, 2.47, 2.47, 2.63], "In": [2.99, 3.01, 3.01]}, "largest_move_of_a_host_atom_Å": 0.14, "the_cell's_moment_μB": 4, "moment_on_the_guest_μB": 2.38, "highest_filled_orbital": {"eV": -0.05, "percent_on_the_guest": 9}, "lowest_empty_orbital": {"eV": 1.11, "percent_on_the_guest": 39}}, "+1": {"nearest_atoms_Å": {"P": [2.33, 2.48, 2.58, 2.87], "In": [2.74, 2.89]}, "largest_move_of_a_host_atom_Å": 0.17, "the_cell's_moment_μB": 3, "moment_on_the_guest_μB": 1.92, "highest_filled_orbital": {"eV": 0.15, "percent_on_the_guest": 17}, "lowest_empty_orbital": {"eV": 1.6, "percent_on_the_guest": 45}}, "0": {"nearest_atoms_Å": {"P": [2.37, 2.4, 2.51], "In": [2.71, 2.71, 2.71]}, "largest_move_of_a_host_atom_Å": 0.17, "the_cell's_moment_μB": 2, "moment_on_the_guest_μB": 1.41, "highest_filled_orbital": {"eV": 0.4, "percent_on_the_guest": 25}, "lowest_empty_orbital": {"eV": 2.02, "percent_on_the_guest": 49}}}}, "DD-RSH-CAM": {"moments_and_shares": "Hirshfeld's and Voronoi's, in our DFT code", "by_charge": {"+2": {"nearest_atoms_Å": {"P": [2.48, 2.48, 2.48, 2.64], "In": [3.0, 3.01, 3.01]}, "largest_move_of_a_host_atom_Å": 0.14, "the_cell's_moment_μB": 4, "moment_on_the_guest_μB": 2.56, "highest_filled_orbital": {"eV": -0.11, "percent_on_the_guest": 5}, "lowest_empty_orbital": {"eV": 1.33, "percent_on_the_guest": 39}}, "+1": {"nearest_atoms_Å": {"P": [2.34, 2.49, 2.59, 2.87], "In": [2.75, 2.9]}, "largest_move_of_a_host_atom_Å": 0.18, "the_cell's_moment_μB": 3, "moment_on_the_guest_μB": 2.11, "highest_filled_orbital": {"eV": 0.05, "percent_on_the_guest": 11}, "lowest_empty_orbital": {"eV": 1.93, "percent_on_the_guest": 41}}, "0": {"nearest_atoms_Å": {"P": [2.38, 2.41, 2.54], "In": [2.72, 2.72, 2.73]}, "largest_move_of_a_host_atom_Å": 0.18, "the_cell's_moment_μB": 2, "moment_on_the_guest_μB": 1.56, "highest_filled_orbital": {"eV": 0.4, "percent_on_the_guest": 34}, "lowest_empty_orbital": {"eV": 2.37, "percent_on_the_guest": 38}}}}}, "structure": {"host": {"relaxed_in": "r²SCAN+rVV10", "relaxed_by": "our DFT code", "cell": {"a": 5.886}, "sites": [["In", "4a", 0, 0, 0], ["P", "4c", 0.25, 0.25, 0.25]], "starting_structure": "a measured one from the Crystallography Open Database"}, "defect_in_r²SCAN+rVV10": {"supercell_vectors_Å": [[-8.829, 0.0, 8.829], [0.0, 8.829, 8.829], [-8.829, 8.829, 0.0]], "the_16_nearest_atoms_from_the_guest_by_charge_Å": {"+2, not settled": [["P", -1.37, 1.34, 1.55], ["P", 1.55, 1.34, -1.37], ["P", -1.35, -1.58, -1.35], ["P", 1.52, -1.51, 1.52], ["In", 0.07, 2.99, 0.06], ["In", -2.99, -0.08, 0.08], ["In", 0.08, -0.08, -2.99], ["In", 3.14, -0.08, 0.09], ["In", 0.09, -0.08, 3.14], ["In", 0.09, -3.15, 0.09], ["P", -4.35, 1.39, -1.42], ["P", -1.42, 1.39, -4.36], ["P", -1.42, 4.35, -1.42], ["P", 1.56, 4.34, 1.56], ["P", -4.35, -1.59, 1.57], ["P", 1.57, -1.59, -4.35]], "+1, not settled": [["P", -1.32, -1.56, -1.12], ["P", 1.7, 1.43, -1.1], ["P", -1.2, 1.33, 1.84], ["In", 0.19, 0.03, -2.74], ["P", 1.61, -1.47, 1.85], ["In", -2.87, -0.02, 0.37], ["In", 0.18, 2.97, 0.36], ["In", 0.19, -3.02, 0.4], ["In", 3.18, -0.04, 0.4], ["In", 0.21, -0.05, 3.47], ["P", -1.32, 1.48, -4.1], ["P", -4.24, 1.46, -1.11], ["P", 1.64, -1.53, -4.08], ["P", -1.3, 4.37, -1.11], ["In", -2.77, 2.92, -2.59], ["P", 1.65, -4.44, -1.1]], "0": [["P", 0.98, -0.98, 1.91], ["P", -1.92, -0.98, -0.99], ["P", 1.02, 1.99, -1.02], ["In", -0.31, 0.4, -2.66], ["In", 2.66, 0.41, 0.31], ["In", -0.39, -2.66, 0.37], ["P", -1.94, 2.02, 1.93], ["In", -0.47, 0.51, 3.36], ["In", -3.37, 0.5, 0.46], ["In", -0.43, 3.45, 0.43], ["P", 1.1, -4.03, -1.11], ["P", 4.07, -1.07, -1.13], ["P", 1.13, -1.07, -4.07], ["In", 2.56, -2.53, -2.56], ["P", -1.85, 1.89, -4.0], ["P", 4.01, 1.9, 1.86]]}}}, "notes": {"on all the methods": ["Charges from +4 to −2 were calculated, in a supercell of 54 atoms whose images lie 12.5 Å apart. There, at one mean-value k-point, away from Γ, VASP relaxed 112 defect structures with PBEsol, and then, with r²SCAN+rVV10, the best at each charge that the defect held. A relaxation stops, often at its first step in the second functional, once it is predicted to gain under 4 meV more in the first or 8 meV in the second (16 after its first step), and that gain is counted. One that runs out of steps may have up to 50 meV left. The size correction (after Kumagai and Oba) uses a static permittivity of 12.5. Of the structures in PBEsol, 60 began from random places, at charges of +3, +2, +1, 0 and −1. Where PBEsol left other forms near the best there, the lowest few were relaxed in r²SCAN+rVV10 too. Last, 15 in PBEsol began from the best structure of a nearby charge. That stage, with its finds carried to nearby charges, lowered the first supercell's own state by 0.10 eV at +1. Since the first supercell's size can decide between close structures, three more of them, at charges of +2, +1 and 0, were relaxed in r²SCAN+rVV10 in a larger one too. No clearly lower state came of that. Afterwards the best structure was relaxed again in r²SCAN+rVV10 with another net moment: 5 μB at +3, 2 μB at +2 and 4 μB at +2. Such starting structures were picked by the spins that a hybrid or a second code had found in a first pass, by close d orbitals, or by the next charge's new spin. That gave a lower state, in the first supercell by 0.14 eV at +2 (from 0 to 4 μB).", "Only its likeliest places and some random ones were calculated, so a lower one may have been missed.", "A guest that takes a host atom's site, and leaves that atom between the others, can count as this defect too, but the search often misses such forms. The values aren't compared with those of the two as separate defects, which may cost less.", "Only the nearest neighbours are listed, so longer bonds may be left out.", "Every value leaves out spin–orbit coupling, which in r²SCAN+rVV10 narrows the host's gap by 0.03 eV (3%).", "The host was relaxed with its symmetry kept. On a coarser k-mesh that both codes took, VASP's gap with the supercell's PAW files differs from our DFT code's in HSE06 by −0.004 eV (−0.2%), and in DD-RSH-CAM by −0.016 eV (−1.1%).", "DD-RSH-CAM's share of exact exchange comes from the electronic permittivity in r²SCAN, and wasn't made self-consistent. Fitted to the screening in the random-phase approximation on r²SCAN's bands, its inverse range is 1.20 Å⁻¹.", "The search can still miss a lower structure. In 91 settled defects of a random sample, twelve further random starting structures at each charge that they held lowered the least energy at some Fermi level by over 0.1 eV in 11, in r²SCAN's first supercell. The median of those falls was 0.4 eV (17% of the gap), and the largest 1.9 eV. Counting unstable charges too, 27 of 424 states fell by over 0.1 eV. This record's values include no such further random structures.", "At a charge of +1, the stage with random starts replaced the search's earlier state, for a gain of under 0.5 eV. That earlier state may not have gone on to any larger supercell or hybrid, where it could be the lower. ", "To scale any error here, 0.1 eV is 7.1% of this crystal's gap in HSE06. The tests and other runs of ours that the methods' notes cite mostly used earlier builds of the programs."], "on r²SCAN+rVV10": ["Aligned by the mean electrostatic potential, HSE06's valence-band top lies 0.24 eV below r²SCAN+rVV10's, and its conduction-band bottom 0.12 eV above r²SCAN+rVV10's, whose gap is 1.06 eV with the supercell's settings. Unless it is said below, a deep level stays put while those edges move, so its depth changes by that edge's shift.", "With r²SCAN+rVV10, VASP also relaxed the states that are stable or nearly so in a larger supercell, of 128 atoms whose images lie 16.6 Å apart, and corrected them likewise. That changed their energies by +0.07 eV at +3, +0.06 eV at +2, +0.09 eV at +1, +0.06 eV at 0 and +0.17 eV at −1. In that cell they and the perfect crystal were last relaxed with four k-points in place of one, which by itself changed their energies by up to 0.11 eV. The results include those changes, while the structures and the relaxation that follows a capture are the first cell's. Any other charge takes the change of the nearest one that was repeated. Counting from the valence-band top, the first cell alone gave (+2/+1) at 0.32 eV; (+1/0) at 0.86 eV.", "No negative state was found to be stable in the gap (though the crossing (0/−1) lies only 0.19 eV inside the conduction band).", "At a charge of +2, with four unpaired electrons and 73% of the atoms' spin on one Ru, it has 4 P at 2.47 to 2.63 Å and 3 In at 2.99 Å. At a charge of +1, with three unpaired electrons and 77% of the atoms' spin on one Ru, it has 3 P at 2.33 to 2.57 Å and 1 In at 2.75 Å. At a charge of 0, with two unpaired electrons and 82% of the atoms' spin on one Ru, it has 3 P at 2.36 to 2.46 Å and 3 In at 2.71 Å.", "At a charge of −2 it or the atoms near it can rearrange, but the best such structure that was found misses being stable by 0.76 eV where it comes nearest: it has 3 P at 2.34 to 2.55 Å and 4 In at 2.58 to 2.76 Å, and one In atom has moved 1.2 Å towards it.", "From its element at 0 K, whatever else that would form, it costs 0.78 eV less.", "At a charge of 0 the defect can capture a hole from the valence-band top, which frees 0.83 eV. Its luminescence isn't settled, since in one parabola the forces would account for under half of the relaxation within the cell (as where a bond forms or breaks, or more rarely where one k-point sets the two states' unlike orientations apart in energy). The atoms then move, by 5.9 amu^½ Å in mass-weighted distance. Any error in HSE06's gap passes into these energies.", "Where Ru has a partly filled d or f shell, its levels are less sure, since r²SCAN misplaces such a shell. The spin isn't settled, since in the first supercell, with two unpaired electrons the charge of +2 lies only about 0.03 eV higher than with four; and with one unpaired electron the charge of +1 lies only about 0.07 eV higher than with three.", "These numbers aren't settled, and are only for information. With the Fermi level at the valence-band top, the formation energy came out at 3.48 eV at a charge of +4.", "The size correction reaches 1.5 eV in the first supercell, so the energy at a charge of +3 is less sure.", "The chemical potentials rest on energies at 0 K in r²SCAN+rVV10, by our DFT code, of the elements, the host and any competing phases, each relaxed within its symmetry and searched for lower magnetic states in small cells. Those phases were picked from lists of known and predicted crystals by earlier calculations and learned potentials' estimates, so one may have been missed. Unmeasured cells that seem to be only the host with a little of the guest weren't counted."], "on HSE06": ["Our DFT code then relaxed the perfect cell and 14 of the defect's structures in HSE06, on the same lattice but without dispersion forces. The perfect cell's atoms hardly moved. The valence-band top is the perfect cell's highest level, moved by HSE06's step from its k-point to the true top, and the gap of 1.4 eV is HSE06's by our DFT code.", "At each structure's end our DFT code searched for a lower electronic state, with the net spin free. The atoms were held in that search, so it can miss a state that is lower only once they have moved. For the states that count it found none more than 0.03 eV lower.", "With r²SCAN+rVV10, VASP also relaxed the states that are stable or nearly so in a larger supercell, of 128 atoms whose images lie 16.6 Å apart, and corrected them likewise. That changed their energies by +0.07 eV at +3, +0.06 eV at +2, +0.09 eV at +1, +0.06 eV at 0 and +0.17 eV at −1. In that cell they and the perfect crystal were last relaxed with four k-points in place of one, which by itself changed their energies by up to 0.11 eV. HSE06 wasn't run in that cell, and its energies at those charges are given the same changes. Any other charge takes the change of the nearest one that was repeated.", "As the Fermi level rises through the gap, the defect's charge goes from +2 to +1, then 0. (+2/+1) lies 0.30 eV above the valence-band top and 1.11 eV below the conduction-band bottom. (+1/0) lies 0.88 eV above the valence-band top and 0.53 eV below the conduction-band bottom. No negative state was found to be stable in the gap (though the crossing (0/−1) lies only 0.31 eV inside the conduction band).", "Counting from the valence-band top, the study from r²SCAN+rVV10's energies, in the same gap, has (+2/+1) at 0.35 eV; (+1/0) at 0.83 eV.", "At a charge of +2, with four unpaired electrons and 60% of the atoms' spin on one Ru, it has 4 P at 2.47 to 2.63 Å and 3 In at 3.00 Å. At a charge of +1, with three unpaired electrons and 64% of the atoms' spin on one Ru, it has 3 P at 2.33 to 2.58 Å and 1 In at 2.74 Å. At a charge of 0, with two unpaired electrons and 70% of the atoms' spin on one Ru, it has 3 P at 2.37 to 2.51 Å and 3 In at 2.71 Å.", "The defect's own relaxation in HSE06 gained 0.03 eV at +4, 0.02 eV at +3, 0.01 eV at +2, 0.01 eV at +1, 0.03 eV at 0, 0.01 eV at −1 and 0.02 eV at −2.", "At a charge of 0 the defect can capture a hole from the valence-band top, which frees 0.88 eV. Its luminescence isn't settled, since in one parabola the forces would account for under half of the relaxation within the cell (as where a bond forms or breaks, or more rarely where one k-point sets the two states' unlike orientations apart in energy). The atoms then move, by 4.8 amu^½ Å in mass-weighted distance. Any error in HSE06's gap passes into these energies.", "Where Ru has a partly filled d or f shell, its levels are less sure, since its starting structures and spins come from semilocal functionals, and a hybrid too can misplace such a shell."], "on DD-RSH-CAM": ["Our DFT code then relaxed the perfect cell and 14 of the defect's structures in DD-RSH-CAM, on the same lattice but without dispersion forces. The perfect cell's atoms hardly moved. The valence-band top is the perfect cell's highest level, moved by DD-RSH-CAM's step from its k-point to the true top, and the gap of 1.5 eV is DD-RSH-CAM's by our DFT code. DD-RSH-CAM's share of exact exchange falls from 100% at short range to 10% at long range, which is the inverse of the crystal's electronic permittivity, and is half way between at 0.4 Å.", "At each structure's end our DFT code searched for a lower electronic state, with the net spin free. The atoms were held in that search, so it can miss a state that is lower only once they have moved. At a charge of +4 the state that counts is that search's, with four unpaired electrons, and lies 0.26 eV below the state with two unpaired electrons from which the search began, which is part of its gain on relaxing.", "With r²SCAN+rVV10, VASP also relaxed the states that are stable or nearly so in a larger supercell, of 128 atoms whose images lie 16.6 Å apart, and corrected them likewise. That changed their energies by +0.07 eV at +3, +0.06 eV at +2, +0.09 eV at +1, +0.06 eV at 0 and +0.17 eV at −1. In that cell they and the perfect crystal were last relaxed with four k-points in place of one, which by itself changed their energies by up to 0.11 eV. DD-RSH-CAM wasn't run in that cell, and its energies at those charges are given the same changes. Any other charge takes the change of the nearest one that was repeated.", "As the Fermi level rises through the gap, the defect's charge goes from +2 to +1, then 0. (+2/+1) lies 0.41 eV above the valence-band top and 1.04 eV below the conduction-band bottom. (+1/0) lies 1.07 eV above the valence-band top and 0.38 eV below the conduction-band bottom. No negative state was found to be stable in the gap.", "Counting from the valence-band top, the study from r²SCAN+rVV10's energies, in HSE06's gap of 1.4 eV, has (+2/+1) at 0.35 eV; (+1/0) at 0.83 eV. That puts (+2/+1) 1.06 eV and (+1/0) 0.58 eV below HSE06's conduction-band bottom.", "At a charge of +2, with four unpaired electrons and 64% of the atoms' spin on one Ru, it has 4 P at 2.48 to 2.64 Å and 3 In at 3.01 Å. At a charge of +1, with three unpaired electrons and 70% of the atoms' spin on one Ru, it has 3 P at 2.34 to 2.59 Å and 1 In at 2.75 Å. At a charge of 0, with two unpaired electrons and 77% of the atoms' spin on one Ru, it has 3 P at 2.38 to 2.54 Å and 3 In at 2.72 Å.", "The defect's own relaxation in DD-RSH-CAM gained 0.28 eV at +4, 0.02 eV at +3, 0.01 eV at +2, 0.03 eV at +1, 0.06 eV at 0, 0.01 eV at −1 and 0.03 eV at −2.", "At a charge of +2 the defect can capture an electron from the conduction-band bottom, which frees 1.04 eV. The atoms then move, by 3.7 amu^½ Å in mass-weighted distance, and give 0.12 eV to phonons, so the emission peaks at 0.92 eV. Of that relaxation, 0.03 eV is the correction for the cell's size, mostly for the ions' polarisation beyond it. The motion and its forces are only those within the cell. By the forces that set off that motion, the phonons' mean energy is 33 meV. That makes the band 0.15 eV wide at half its height in the cold, and 0.20 eV at 300 K. The two states' parabolas cross 1.7 eV up, which is the classical barrier to capture without light. Any error in DD-RSH-CAM's gap passes into these energies. The two charges' structures weren't found in matching places and orientations, and copies that are alike in the crystal can differ in energy in this supercell at its one k-point. So the final state was relaxed again from its copy nearest the initial structure, and ended 0.08 eV higher. The forces lead towards that copy, so the relaxation and distance above are to it. Stiff modes rule the phonons' mean energy, and far softer ones the atoms' motion, so that Huang–Rhys factor can't be trusted. This isn't the light of a transition within Ru's own d or f shells, which wasn't calculated. This hybrid's light, as it's calculated here, wasn't checked against measurement. This capture's relaxation rests on one k-point in the first supercell, and has no usable check on more. ", "Where Ru has a partly filled d or f shell, its levels are less sure, since its starting structures and spins come from semilocal functionals, and a hybrid too can misplace such a shell."]}, "run_times": ["HSE06 single point, with a search for lower states, in our DFT code, 2 runs (54 to 55 atoms): 14 to 19 s each on one H200.", "HSE06 relaxation, with a search for lower states, in our DFT code, 12 runs (54 to 55 atoms): 17 to 58 s each on one H200.", "HSE06 band edges of the host in our DFT code (2 atoms): 5 s on 16 vCPUs (AMD EPYC).", "HSE06 relaxation, with a search for lower states, in our DFT code, 4 runs (55 atoms): 697 to 2,666 s each on 8 vCPUs (AMD EPYC, Intel Xeon).", "DD-RSH-CAM single point, with a search for lower states, in our DFT code (54 atoms): 24 s on one H200.", "DD-RSH-CAM relaxation, with a search for lower states, in our DFT code, 12 runs (54 to 55 atoms): 15 to 127 s each on one H200.", "DD-RSH-CAM band edges of the host in our DFT code (2 atoms): 7 s on 16 vCPUs (AMD EPYC).", "DD-RSH-CAM relaxation, with a search for lower states, in our DFT code, 4 runs (55 atoms): 932 to 3,901 s each on 8 vCPUs (AMD EPYC, Intel Xeon).", "DD-RSH-CAM single point, with a search for lower states, in our DFT code (55 atoms): 5,746 s on 8 vCPUs (Intel Xeon).", "HSE06 single point of a reference in our DFT code (2 atoms): 35 s on 8 vCPUs (AMD EPYC).", "r²SCAN+rVV10 single point, with a search for lower states, in our DFT code, 4 runs (54 to 55 atoms): 26 to 314 s each on 8 vCPUs (AMD EPYC, Intel Xeon).", "r²SCAN+rVV10 single point of a reference in our DFT code (2 atoms): 4 s on 8 vCPUs (AMD EPYC)."]}